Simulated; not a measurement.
{"formula": "Tm2V2O7", "space_group": "Fd-3m", "property": "relaxed structure and formation energy", "method": {"name": "r²SCAN+U (U = 1 eV on V)", "program": "our DFT code", "known_error": "On oxides and halides with a U in our tests, it missed measured formation enthalpies by 0.03 eV per atom and volumes by 1% on average. Its competing phases and elements may have used any of our builds. Put on one zero, their energies agreed within 0.13 meV per atom in nine of ten, but about one magnetic run in fifty ended in another state."}, "notes": ["A learned potential took the relaxation's first steps, and DFT finished it. No distortion of lower symmetry was looked for, except any that an order of spins or orbitals brings, so the crystal may be unstable against one.", "The hull is built from a list of measured and predicted phases of these elements, in the same method. Most of those were relaxed by a learned potential and then loosely by DFT, which in a few left the potential's cell as it was.", "The energies of the metals with a U, and of O₂, F₂ and Cl₂, each have a shift that is fitted to measured formation enthalpies.", "A label such as O1 counts that element's sites, in the structure's order.", "The formation energy is relative to hcp Tm (taken without spin, though weak 5d moments would lower that metal by about 25 meV per atom in r²SCAN with 4f frozen), V's fitted energy and O₂'s fitted energy.", "Tm is calculated as trivalent, with its 4f electrons held in the core, so their moment and levels are left out. Its PAW file is pslibrary's, regenerated with an added f projector that was set by agreement with VASP.", "Holding 4f in the core leaves false steps in formation energy from one lanthanide to the next. In our tests against measurement, and relative to La₂O₃, the sesquioxides in plain r²SCAN are bound too weakly by 0.4 eV for each Pr, 0.25 for Nd and 0.1 for Sm, and too strongly by up to 0.1 for Tb to Er and 0.2 for Tm. Gd's and Lu's, with 4f in the valence, are 0.15 and 0.2 too weak on that scale. The steps are smaller in alloys. The energy above the hull mostly cancels these steps. A frozen 4f shell overstates the lanthanides' contraction. In our r²SCAN tests against measured cells, insulators' volumes were typically 2% too large with Pr or Nd and 1 to 2% too small with Dy to Tm, against 0.5% too large with Y, La or Lu. Tm's empty 4f level may really lie below the conduction band, and narrow the gap.", "In our tests on six oxides and oxyhalides of Ti or V with one d electron, the gap in r²SCAN with a U was 0.1 to 0.7 eV too narrow in three, but about 0.8 too wide in the three whose measured gaps are only 0.1 to 0.2 eV.", "r²SCAN+U can choose the wrong magnetic order, or give one to a crystal that really has none.", "A U can give moments to a compound with one d electron that really has none, as it does the metal SrVO₃, and VO₂, whose ions really pair."], "caution": "Some of these results are doubtful; see the notes after them.", "values": {"formation_energy_eV_per_atom": -3.264, "energy_above_hull_meV_per_atom": 33, "band_gap_eV": 0.55, "gap_is_direct": false, "least_direct_gap_eV": 0.84, "density_g_per_cm3": 7.55, "volume_Å3_per_atom": 11.04, "magnetic_order_without_4f_moments": "ferromagnetic", "kind_of_order_is_decided_in_this_method": true, "net_moment_without_4f_moments_μB_per_formula_unit": 2.0, "dimensions_of_bonding": 3, "is_polar": false, "nearest_neighbours_Å": {"V–O": 1.93, "Tm–O": 2.14}, "neighbours": {"Tm": "8 O (2 at 2.14 and 6 at 2.41 Å, the nearest two 180° apart)", "V": "6 O at 1.93 Å [VO₆ octahedron, angles 82 to 98°]", "O1": "4 Tm at 2.14 Å", "O2": "2 V at 1.93 Å (130° apart) and 2 Tm at 2.41 Å"}, "shortest_distances_of_other_pairs_Å": {"Tm–Tm": 3.5, "Tm–V": 3.5, "V–V": 3.5}, "lowest_mixture_of_other_formulas": [{"formula": "TmVO4", "space_group": "I4_1/amd", "share_of_atoms": 0.545, "formation_energy_eV_per_atom": -3.257, "structure_is_from": "the Materials Project"}, {"formula": "TmVO3", "space_group": "Pnma", "share_of_atoms": 0.455, "formation_energy_eV_per_atom": -3.345, "structure_is_from": "the Materials Project"}], "energy_above_that_mixture_meV_per_atom": 33}, "structure": {"origin_choice": 2, "cell": {"a": 9.903}, "sites": [["Tm", "16c", 0, 0, 0], ["V", "16d", 0.5, 0.5, 0.5], ["O", "8a", 0.125, 0.125, 0.125], ["O", "48f", 0.4176, 0.125, 0.125]], "relaxed_in": "r²SCAN+U (U = 1 eV on V)", "before_relaxation": {"source": "a calculated one from the Materials Project", "space_group": "Fd-3m", "origin_choice": 2, "cell": {"a": 9.909}, "sites": [["Tm", "16c", 0, 0, 0], ["V", "16d", 0.5, 0.5, 0.5], ["O", "8a", 0.125, 0.125, 0.125], ["O", "48f", 0.4173, 0.125, 0.125]]}}, "measured": ["The measured magnetic order of its V atoms is ferromagnetic (quoted by Ichikawa et al., arXiv:cond-mat/0502020, 2005).", "A real order can be non-collinear, or repeat over a longer distance than any of the few arrangements that are calculated."], "notes_on_the_results": {"notes": ["Through its 8 O, Tm shares edges with 6 Tm and 6 V. Through its 6 O, V shares edges with 6 Tm, and corners with 6 V (V–O–V 130°).", "Learned potentials relaxed some other structures of this formula and put them higher, and DFT didn't calculate them, so one may still be lower. The nearest is in space group C2/m, and is estimated to lie about 35 meV per atom higher.", "The relaxed crystal is itself among the listed phases, one from the Materials Project, and the Materials Project or the COD lists a sample in its space group.", "Occupations of the d shells' natural orbitals, out of 1 for each spin, with U = 1 eV on V: V, majority 0.98, 0.36 × 2, 0.18 × 2 and minority 0.31 × 2, 0.15 × 2, 0.10.", "The electrons with a U may settle in several states, and this is the lowest that a search found in this cell.", "The band gap is indirect, from W to Γ. Both edges of the gap belong to the majority spin. The least direct gap within one spin lies at Γ."]}, "run_times": {"relaxation_and_ground_state": ["The learned potential PET-OMat, first guess at the structure, which DFT may not use (22 atoms): 18 s on 4 vCPUs (AMD EPYC).", "Our DFT code, r²SCAN+U single point, 8 runs (22 atoms): from 9 s (4×4×4 k-mesh, light settings) to 27 s (6×6×6 k-mesh, spin-polarised) on 4 vCPUs (AMD EPYC), summing to 2.0 min.", "Our DFT code, r²SCAN+U single point, 5 runs (44 atoms, spin-polarised): from 20 s (32 k-points, light settings) to 36 s (108 k-points) on 16 vCPUs (AMD EPYC), summing to 2.3 min.", "Our DFT code, r²SCAN+U search for the lowest filling of the orbitals, 2 runs (22 atoms, 2×2×2 k-mesh, spin-polarised, light settings): 8 to 28 s each on 4 vCPUs (AMD EPYC).", "Our DFT code, r²SCAN+U relaxation (22 atoms, 4×4×4 k-mesh, spin-polarised, 5 steps): 12 s on 16 vCPUs (AMD EPYC).", "Our DFT code, r²SCAN+U single point with band energies, 2 runs (22 atoms, 6×6×6 k-mesh, spin-polarised): 13 s (bands at 12 k-points) and 14 s (bands at 30 k-points) on 16 vCPUs (AMD EPYC).", "Together these used 58 vCPU-minutes."]}}